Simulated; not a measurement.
{"formula": "La3CuIn3Ge2", "space_group": "P-62m", "property": "Bader charges", "method": {"name": "r²SCAN, with Bader's analysis of the density", "program": "our DFT code", "known_error": "In our tests on over 100 crystals, our DFT code's and VASP's mean charges of an element differed by 0.01 e in the median, and by about 0.3 e at most, in perchlorates, where our DFT code's match a calculation with all the electrons."}, "notes": ["A Bader charge is not an oxidation state: in a salt it's usually smaller, and in an alloy it also counts how the atoms share the space.", "Our own script averages the atoms' charges, and gives any maximum of the density on a bond between two like atoms of a non-metal or metalloid to those atoms.", "Electrons between the atoms, as in an electride, count as an atom's unless the density has a maximum there."], "structure": {"cell": {"a": 7.625, "c": 4.439}, "sites": [["La", "3f", 0.4028, 0, 0], ["Cu", "1a", 0, 0, 0], ["In", "3g", 0.7646, 0, 0.5], ["Ge", "2d", "1/3", "2/3", 0.5]], "relaxed_in": "r²SCAN", "starting_structure": "a calculated one from the Alexandria database"}, "values": {"mean_charges_e": {"La": 1.38, "Cu": -0.61, "In": -0.28, "Ge": -1.34}, "mean_basin_volumes_Å3": {"La": 23.8, "Cu": 18.4, "In": 25.6, "Ge": 28.4}}, "ground_state": {"method": "r²SCAN", "program": "our DFT code", "energy_above_hull_meV_per_atom": 37, "magnetic_order": "none"}, "run_times": {"this_property": ["Our DFT code, r²SCAN single point with Bader charges (9 atoms, 539 k-points): 63 s on 4 vCPUs (AMD EPYC)."]}}